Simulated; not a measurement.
{"material": "amorphous Mg₀.₈Nd₀.₂O₁.₁ on GaN", "family": "amorphous insulators on GaN and silicon carbide", "design": {"channel": "GaN", "host": "Mg", "guest": "Nd", "share": 0.2, "nitrogen": 0}, "what": "one cell of amorphous Mg₀.₈Nd₀.₂O₁.₁", "formula": "Mg48Nd12O66", "method": "Quenched from the melt with the learned potential PET-MAD, which also gave the vibrations, and relaxed with its cell in r²SCAN (our DFT code). The gap with vibrations is from one snapshot, so its difference from the gap at rest is noisy. A gap is at Γ. It passes over one filled level for every 20 anions, and up to as many empty ones that are spread over fewer than ten atoms. The optical permittivity is from r²SCAN in VASP.", "check_against_measurements": {"summary": "Barriers for holes were compared with 18 photoemission values from three groups, mostly of simple oxides on GaN. A change of insulator within one group's values was 0.63 eV off, against 1.03 eV for predicting no change, but among the metal oxides alone it was hardly better than predicting no change. Barriers for electrons failed the same check (1.6 eV off, no better than no change), and oxynitrides, the interface's own dipole and the other properties are unchecked.", "properties": {"barrier for holes": {"bar": "missed, with an error in a change of 0.63 eV, where 0.5 was allowed and predicting no change gives 1.03", "least_change_taken_as_resolved": "0.65 eV"}}, "failed": {"barrier for electrons": "an error in a change of 1.63 eV, against a bar of 0.50 and 1.60 for predicting no change"}}, "known_limit": "Against 12 measured cases on GaN and SiC, ten of this method's conduction edges were within about 0.8 eV, as often high as low. MgO's was about 3 eV too low, and that of an oxide of Al and Ti 1.5 eV too high. So a change in the barrier for electrons between insulators was no better than predicting none. Where our DFT code holds a lanthanide's 4f shell in the core, it uses pslibrary's PAW files with an added f projector. That projector was set by agreement with VASP, so a repeat in VASP isn't wholly independent.", "caveats": ["The learned potential treated Nd as La. DFT has Nd with its 4f shell in the core, so the edges leave out any 4f levels.", "By our own rule, a cell is partly crystallised if its cations' strongest Bragg peak is over half a perfect crystal's. Glassy ones have 0.15 to 0.4 of it, and some lie between.", "The hybrid's gaps of these glasses can miss those of real films by about 2 eV either way. Silica's is 9.9 eV against a measured 8.9 (Afanas'ev and Stesmans, 2000), and MgO's barriers on GaN are 2.3 eV for holes and 0.1 for electrons, against a measured 1.2 and 2.8 (Supardan and colleagues, 2019)."], "quench_ps": 14.4, "partly_crystallised": false, "density_g_cm3": 4.081, "optical_permittivity_zz": 3.235, "gap_ev": {"r2scan": 3.459, "hse06": 4.38, "dielectric_dependent_pbe0": 5.638, "dielectric_dependent_pbe0_with_vibrations": 5.335}, "cations": {"Mg": {"anions_around": 4.5, "median_bond_angstrom": 2.012}, "Nd": {"anions_around": 6.833, "median_bond_angstrom": 2.452}}, "largest_force_left_ev_angstrom": 0.025, "structure_from_learned_potential": {"lattice_angstrom": [[11.805, 0.0, 0.0], [0.0, 11.805, 0.0], [0.0, 0.0, 11.805]], "sites_fractional": [["Mg", 0.0076, 0.6194, 0.2046], ["Mg", 0.9681, 0.5381, 0.7308], ["O", 0.2439, 0.4262, 0.9603], ["O", 0.0887, 0.2317, 0.9967], ["Mg", 0.6706, 0.5936, 0.273], ["Mg", 0.3825, 0.4853, 0.0412], ["O", 0.0232, 0.3652, 0.708], ["Mg", 0.8553, 0.9546, 0.0741], ["Mg", 0.2834, 0.0758, 0.8477], ["O", 0.5211, 0.7382, 0.8526], ["O", 0.3831, 0.6448, 0.2824], ["O", 0.1212, 0.0543, 0.8347], ["Mg", 0.9997, 0.0964, 0.9465], ["O", 0.0659, 0.5573, 0.3487], ["Mg", 0.619, 0.8868, 0.1275], ["O", 0.7745, 0.1571, 0.3409], ["Mg", 0.687, 0.5037, 0.7787], ["O", 0.5015, 0.2702, 0.0483], ["Mg", 0.8047, 0.7471, 0.1639], ["Nd", 0.1003, 0.3236, 0.5413], ["O", 0.3466, 0.6477, 0.0468], ["O", 0.8364, 0.1085, 0.0306], ["Mg", 0.8467, 0.0416, 0.5629], ["O", 0.5868, 0.0559, 0.1501], ["O", 0.0221, 0.9517, 0.1554], ["O", 0.5427, 0.8387, 0.5944], ["O", 0.5659, 0.5792, 0.6711], ["Mg", 0.6506, 0.853, 0.4653], ["Mg", 0.5437, 0.3191, 0.8737], ["Nd", 0.3648, 0.8398, 0.9342], ["Nd", 0.9266, 0.7893, 0.6174], ["Mg", 0.3111, 0.4922, 0.5102], ["O", 0.0375, 0.603, 0.5846], ["O", 0.907, 0.1951, 0.8219], ["O", 0.2344, 0.3843, 0.4039], ["Mg", 0.648, 0.7313, 0.9567], ["Mg", 0.6137, 0.7483, 0.7125], ["Nd", 0.2805, 0.2482, 0.0352], ["O", 0.9551, 0.1718, 0.5602], ["Mg", 0.6125, 0.3938, 0.0785], ["Nd", 0.8243, 0.3001, 0.6519], ["O", 0.8163, 0.5009, 0.6603], ["Mg", 0.9318, 0.1855, 0.3887], ["Mg", 0.743, 0.3271, 0.3533], ["Mg", 0.3345, 0.217, 0.6618], ["O", 0.3667, 0.0512, 0.0063], ["O", 0.6914, 0.3918, 0.9272], ["Mg", 0.4745, 0.0797, 0.4529], ["O", 0.733, 0.1123, 0.6521], ["Mg", 0.1085, 0.8543, 0.2646], ["O", 0.5605, 0.96, 0.3721], ["Mg", 0.442, 0.6039, 0.7991], ["O", 0.544, 0.5131, 0.168], ["Nd", 0.1466, 0.6003, 0.9565], ["O", 0.2342, 0.1499, 0.2188], ["O", 0.124, 0.7283, 0.1574], ["Nd", 0.3822, 0.0052, 0.2167], ["O", 0.649, 0.7111, 0.1285], ["Mg", 0.4365, 0.9584, 0.6403], ["O", 0.7667, 0.8144, 0.7442], ["Mg", 0.2846, 0.7301, 0.1835], ["O", 0.9974, 0.7061, 0.7874], ["O", 0.6266, 0.1537, 0.8698], ["O", 0.4534, 0.8408, 0.1262], ["Mg", 0.5584, 0.2143, 0.2019], ["Mg", 0.1776, 0.467, 0.2634], ["O", 0.6086, 0.3363, 0.7066], ["Mg", 0.0325, 0.1216, 0.7099], ["Mg", 0.3091, 0.4149, 0.8085], ["O", 0.4511, 0.1846, 0.325], ["O", 0.0285, 0.8047, 0.4022], ["Nd", 0.8428, 0.5142, 0.0203], ["O", 0.4595, 0.463, 0.8827], ["O", 0.9448, 0.9193, 0.9265], ["O", 0.7491, 0.6246, 0.8852], ["O", 0.07, 0.4841, 0.1312], ["O", 0.1841, 0.1601, 0.6118], ["O", 0.9476, 0.9738, 0.6819], ["O", 0.133, 0.8362, 0.6454], ["O", 0.4669, 0.1268, 0.6114], ["O", 0.0245, 0.0396, 0.3745], ["O", 0.8062, 0.9077, 0.4766], ["Mg", 0.6031, 0.5705, 0.4998], ["Mg", 0.4958, 0.4205, 0.6229], ["O", 0.2738, 0.5955, 0.7828], ["Mg", 0.0818, 0.89, 0.8072], ["Mg", 0.9088, 0.9167, 0.3472], ["Mg", 0.1813, 0.6776, 0.6714], ["O", 0.7849, 0.9036, 0.2228], ["O", 0.6925, 0.3111, 0.1959], ["O", 0.2681, 0.8617, 0.294], ["Mg", 0.689, 0.0267, 0.2941], ["Mg", 0.5285, 0.1084, 0.9958], ["O", 0.8806, 0.3288, 0.0381], ["O", 0.4678, 0.4816, 0.4645], ["O", 0.8938, 0.3493, 0.4457], ["O", 0.3518, 0.9638, 0.493], ["O", 0.2668, 0.6531, 0.5212], ["Nd", 0.8871, 0.5404, 0.4434], ["O", 0.841, 0.6098, 0.248], ["Nd", 0.7776, 0.9969, 0.8221], ["Nd", 0.1599, 0.9787, 0.516], ["Mg", 0.3106, 0.2705, 0.3075], ["Mg", 0.1178, 0.6707, 0.4512], ["O", 0.3256, 0.3994, 0.1944], ["O", 0.3607, 0.9525, 0.7787], ["Mg", 0.0237, 0.3292, 0.114], ["O", 0.7005, 0.4799, 0.3999], ["Mg", 0.8299, 0.2146, 0.1624], ["O", 0.9818, 0.2314, 0.2367], ["Mg", 0.0097, 0.3275, 0.8762], ["Mg", 0.8693, 0.7518, 0.8837], ["Mg", 0.0493, 0.8317, 0.0398], ["Mg", 0.0762, 0.0969, 0.2243], ["O", 0.7147, 0.8822, 0.9875], ["O", 0.3306, 0.3853, 0.6405], ["O", 0.9206, 0.7139, 0.0484], ["O", 0.3427, 0.2342, 0.8289], ["O", 0.6148, 0.7013, 0.4013], ["Mg", 0.5928, 0.1702, 0.7031], ["O", 0.1715, 0.81, 0.9299], ["Mg", 0.779, 0.2396, 0.9369], ["O", 0.9857, 0.4917, 0.8929], ["Mg", 0.4362, 0.4883, 0.2958], ["Mg", 0.4879, 0.6734, 0.1464], ["Nd", 0.4083, 0.7713, 0.4345]]}, "structure_after_r2scan": {"lattice_angstrom": [[11.578, 0.007, -0.248], [0.007, 11.815, -0.027], [-0.248, -0.027, 11.766]], "sites_fractional": [["Mg", 0.0086, 0.6198, 0.2051], ["Mg", 0.9679, 0.5444, 0.7262], ["O", 0.2221, 0.414, 0.9419], ["O", 0.0783, 0.2405, 0.0118], ["Mg", 0.6758, 0.59, 0.2759], ["Mg", 0.3827, 0.4747, 0.0302], ["O", 0.0444, 0.3806, 0.7057], ["Mg", 0.8486, 0.959, 0.0704], ["Mg", 0.2922, 0.0756, 0.845], ["O", 0.5123, 0.7396, 0.8496], ["O", 0.3847, 0.6358, 0.2777], ["O", 0.126, 0.0627, 0.8485], ["Mg", 0.9989, 0.1065, 0.9496], ["O", 0.0742, 0.5576, 0.3482], ["Mg", 0.6163, 0.8877, 0.1284], ["O", 0.778, 0.1397, 0.3907], ["Mg", 0.6837, 0.4987, 0.7713], ["O", 0.5036, 0.2718, 0.047], ["Mg", 0.8062, 0.7509, 0.1701], ["Nd", 0.1138, 0.3154, 0.5467], ["O", 0.342, 0.6364, 0.0406], ["O", 0.8395, 0.1153, 0.0258], ["Mg", 0.8391, 0.0531, 0.5502], ["O", 0.5823, 0.0549, 0.1558], ["O", 0.0163, 0.9503, 0.1594], ["O", 0.5424, 0.8318, 0.5921], ["O", 0.5587, 0.5769, 0.6689], ["Mg", 0.6521, 0.8466, 0.4679], ["Mg", 0.5368, 0.3186, 0.8759], ["Nd", 0.3643, 0.8385, 0.9328], ["Nd", 0.9274, 0.7997, 0.6173], ["Mg", 0.3081, 0.4934, 0.4969], ["O", 0.0295, 0.6194, 0.5796], ["O", 0.9167, 0.2126, 0.8235], ["O", 0.2279, 0.3769, 0.396], ["Mg", 0.6449, 0.7389, 0.9547], ["Mg", 0.6154, 0.7419, 0.715], ["Nd", 0.2761, 0.2422, 0.0321], ["O", 0.9664, 0.1736, 0.5672], ["Mg", 0.6387, 0.3806, 0.09], ["Nd", 0.8389, 0.303, 0.655], ["O", 0.8143, 0.5015, 0.6524], ["Mg", 0.941, 0.1852, 0.396], ["Mg", 0.7429, 0.3148, 0.3731], ["Mg", 0.3445, 0.2137, 0.6636], ["O", 0.3698, 0.0503, 0.0058], ["O", 0.6889, 0.3995, 0.9206], ["Mg", 0.4688, 0.069, 0.4547], ["O", 0.7411, 0.1207, 0.656], ["Mg", 0.1135, 0.8549, 0.2654], ["O", 0.5529, 0.9498, 0.3703], ["Mg", 0.4365, 0.603, 0.7958], ["O", 0.5561, 0.5059, 0.1669], ["Nd", 0.144, 0.6053, 0.952], ["O", 0.2337, 0.1441, 0.2058], ["O", 0.1229, 0.728, 0.1562], ["Nd", 0.3824, 0.0017, 0.2106], ["O", 0.6503, 0.7128, 0.1237], ["Mg", 0.4387, 0.951, 0.6431], ["O", 0.7676, 0.8221, 0.7388], ["Mg", 0.2888, 0.7297, 0.176], ["O", 0.9989, 0.705, 0.7922], ["O", 0.6308, 0.1573, 0.8691], ["O", 0.4482, 0.8339, 0.1213], ["Mg", 0.5407, 0.2115, 0.204], ["Mg", 0.1805, 0.468, 0.2564], ["O", 0.6134, 0.3395, 0.7], ["Mg", 0.0373, 0.1223, 0.7155], ["Mg", 0.2983, 0.4165, 0.7983], ["O", 0.4432, 0.1735, 0.3279], ["O", 0.0347, 0.8131, 0.4037], ["Nd", 0.8398, 0.527, 0.0064], ["O", 0.4495, 0.4604, 0.8742], ["O", 0.9421, 0.9244, 0.9254], ["O", 0.7386, 0.6336, 0.8713], ["O", 0.0648, 0.4874, 0.1248], ["O", 0.1929, 0.1515, 0.6217], ["O", 0.9476, 0.9799, 0.6867], ["O", 0.1303, 0.8409, 0.6535], ["O", 0.4712, 0.1196, 0.6123], ["O", 0.0355, 0.044, 0.3771], ["O", 0.8095, 0.9046, 0.4765], ["Mg", 0.6095, 0.5622, 0.5012], ["Mg", 0.4914, 0.4208, 0.6205], ["O", 0.2639, 0.5964, 0.7847], ["Mg", 0.0813, 0.8973, 0.8129], ["Mg", 0.9122, 0.9233, 0.3476], ["Mg", 0.179, 0.683, 0.6705], ["O", 0.7818, 0.9101, 0.2223], ["O", 0.6837, 0.2841, 0.2226], ["O", 0.2778, 0.859, 0.2886], ["Mg", 0.6835, 0.0274, 0.3051], ["Mg", 0.5359, 0.1067, 0.9941], ["O", 0.8395, 0.3462, 0.0731], ["O", 0.4684, 0.4731, 0.4595], ["O", 0.9078, 0.3466, 0.4536], ["O", 0.3471, 0.9551, 0.4955], ["O", 0.2713, 0.6565, 0.522], ["Nd", 0.8963, 0.5335, 0.4415], ["O", 0.8449, 0.6148, 0.2542], ["Nd", 0.7803, 0.003, 0.8167], ["Nd", 0.1598, 0.9781, 0.5248], ["Mg", 0.3043, 0.2638, 0.3036], ["Mg", 0.1183, 0.6762, 0.4496], ["O", 0.3258, 0.389, 0.1855], ["O", 0.3616, 0.9492, 0.7786], ["Mg", 0.003, 0.3353, 0.1211], ["O", 0.7062, 0.4739, 0.3998], ["Mg", 0.8201, 0.2095, 0.1635], ["O", 0.9723, 0.2272, 0.2404], ["Mg", 0.0524, 0.3442, 0.8752], ["Mg", 0.8656, 0.7565, 0.8752], ["Mg", 0.0449, 0.8338, 0.041], ["Mg", 0.0737, 0.0978, 0.2222], ["O", 0.7006, 0.8961, 0.9819], ["O", 0.323, 0.3819, 0.6318], ["O", 0.9109, 0.7194, 0.046], ["O", 0.3534, 0.2334, 0.8296], ["O", 0.6167, 0.6951, 0.4031], ["Mg", 0.5991, 0.1761, 0.7019], ["O", 0.171, 0.8122, 0.9366], ["Mg", 0.7846, 0.2513, 0.9329], ["O", 0.9776, 0.4916, 0.8896], ["Mg", 0.4447, 0.481, 0.2893], ["Mg", 0.4898, 0.6646, 0.1406], ["Nd", 0.4102, 0.769, 0.4296]]}, "run_times": ["r²SCAN and HSE06 on the channel's crystal in our DFT code (4 atoms): 11 s on 16 vCPUs (Intel Xeon).", "melt, quench and vibrations of the glass with PET-MAD, 6 runs (126 atoms): 2,586 to 3,061 s each on 4 vCPUs (AMD EPYC).", "r²SCAN relaxation of the glass in our DFT code, 6 runs (126 atoms): 118 to 537 s each on 16 vCPUs (AMD EPYC, Intel Xeon).", "levels of the glass in our DFT code, once with HSE06 and twice with dielectric-dependent PBE0, 6 runs (126 atoms): 333 to 636 s each on 16 vCPUs (AMD EPYC, Intel Xeon).", "melt and quench of the insulator on the channel with PET-MAD, 10 runs (303 atoms): 688 to 2,067 s each on 16 vCPUs (AMD EPYC, Intel Xeon).", "r²SCAN relaxation of the stack in our DFT code, 10 runs (393 atoms): 474 to 1,076 s each on 16 vCPUs (AMD EPYC, Intel Xeon)."]}